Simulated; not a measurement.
{"formula": "LiBaP", "space_group": "P6_3/mmc", "property": "infrared spectrum", "method": {"name": "r²SCAN+rVV10, from the harmonic vibrations at Γ and the Born charges, with the response to a field in r²SCAN", "program": "dft", "known_error": "In our tests of r²SCAN on 200 measured infrared and Raman lines of 41 crystals, half of the frequencies were within 1.6% and nine in ten within 7%, soft ones worst, but no intensity was compared with a measurement."}, "notes": ["By symmetry, the optical modes are 2E2g, seen in Raman spectra alone; 2A2u + 2E1u, seen in infrared spectra alone; and 2B1g + B2u + E2u, seen in neither.", "Only a few kinds of bond are examined in naming a mode's motion, so it may also stretch others.", "The lines are at their harmonic, transverse frequencies. Stability away from Γ wasn't calculated. Intensities are areas, averaged over directions and for a mole of the formula as it's written. A relative one has the largest as 100, and is null where symmetry forbids the line. Brackets give the direction of the field that is absorbed. Only the main shares of the kinetic energy are given.", "The remaining notes are on the crystal's structure and ground state.", "The gap in r²SCAN+rVV10 is typically 20 to 30% too narrow, by our tests."], "caution": "Some of these results are doubtful; see the notes after them.", "values": {"infrared_active_lines": 4, "strongest_line_cm-1": 357, "its_intensity_km_per_mol": 545, "total_intensity_km_per_mol": 1661, "highest_polar_longitudinal_frequency_cm-1": 398, "lines": [{"frequency_cm-1": 64, "symmetry": "E2u", "relative_intensity": null, "raman_active": false, "kinetic_energy": "Ba 100%"}, {"frequency_cm-1": 114, "symmetry": "A2u (∥ c)", "relative_intensity": 95, "raman_active": false, "kinetic_energy": "P 82%, Ba 18%"}, {"frequency_cm-1": 127, "symmetry": "B2u", "relative_intensity": null, "raman_active": false, "kinetic_energy": "Ba 100%"}, {"frequency_cm-1": 139, "symmetry": "E1u (⊥ c)", "relative_intensity": 96, "raman_active": false, "kinetic_energy": "P 72%, Ba 21%"}, {"frequency_cm-1": 149, "symmetry": "E2g", "relative_intensity": null, "raman_active": true, "kinetic_energy": "P 88%"}, {"frequency_cm-1": 182, "symmetry": "B1g", "relative_intensity": null, "raman_active": false, "kinetic_energy": "P 76%, Li 24%"}, {"frequency_cm-1": 292, "symmetry": "A2u (∥ c)", "relative_intensity": 14, "raman_active": false, "kinetic_energy": "Li 96%"}, {"frequency_cm-1": 309, "symmetry": "B1g", "relative_intensity": null, "raman_active": false, "kinetic_energy": "Li 76%, P 24%"}, {"frequency_cm-1": 357, "symmetry": "E2g", "relative_intensity": null, "raman_active": true, "kinetic_energy": "Li 88%", "motion": "stretches Li–P"}, {"frequency_cm-1": 357, "symmetry": "E1u (⊥ c)", "relative_intensity": 100, "raman_active": false, "kinetic_energy": "Li 89%", "motion": "stretches Li–P"}]}, "structure": {"cell": {"a": 4.501, "c": 8.673}, "sites": [["Li", "2c", "1/3", "2/3", 0.25], ["Ba", "2a", 0, 0, 0], ["P", "2d", "1/3", "2/3", 0.75]], "relaxed_in": "r²SCAN+rVV10", "starting_structure": "a calculated one from the Materials Project"}, "ground_state": {"method": "r²SCAN+rVV10", "program": "dft", "energy_above_hull_meV_per_atom": 0, "magnetic_order": "none"}, "notes_on_the_results": {"notes": ["The second strongest line, at 139 cm⁻¹, is 96% as strong as the strongest, so a small error could make them change places.", "The Born charges, as means over directions and each element's atoms, are 0.88 for Li, 2.64 for Ba and −3.53 for P."]}, "run_times": {"this_property": ["r²SCAN+rVV10 finite-difference Γ-point phonons with their ground state (6 atoms, 196 k-points): 25 s on 16 vCPUs (AMD EPYC).", "r²SCAN DFPT permittivity and Born charges with their ground state (6 atoms, 196 k-points, further k-points of its own for the field's response): 26 s on 4 vCPUs (AMD EPYC).", "Together these used 8.4 vCPU-minutes."]}}